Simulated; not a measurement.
{"series": "Capture at the levels of Ge_Al–Hf_Al in α-Al₂O₃", "what_changes": "the charge", "about": "These values are gathered from the members' own records, and the series may have further members that aren't given here. A pair of members is compared in the methods that have both. The methods disagree on it if two put it in opposite orders, each by more than any stated margin, and it's otherwise too close to tell if one is within that margin. Signs are counted likewise. A percentage is null where the mean size is within the margin. Agreement between methods doesn't show that they're right.", "quantities": [{"quantity": "the level above the valence band, in eV", "methods_and_checks": ["DFT, in supercells of 120 to 224 sites, with the screened hybrid HSE06, r²SCAN with 1/ε∞ of exact exchange (DD-r²SCAN), the middle-range hybrid HISS and plain r²SCAN. Each has its own band edges and its own curves, along the line between the two charges' minima. A small v is a vacancy. HSE06's levels passed their lab check, missing 55 measured ones, mostly in Si, Ge and GaN, by 0.13 eV on average (10% of the gap), while HISS's and r²SCAN's failed it. HSE06's differences within a host missed by 0.14 eV, nearly their own mean size, its only three in oxides were about 0.4 eV too shallow, and no gate oxide or silicon nitride was checked."], "members": [{"member": "(+1/0)", "note": "+1 is never the stable charge.", "HSE06": 4.2, "DD-r²SCAN": 5.31, "HISS": 4.82, "r²SCAN": 3.43}, {"member": "(0/-1)", "HSE06": 6.76, "DD-r²SCAN": 7.88, "HISS": 7.52, "r²SCAN": 5.91}, {"member": "(-1/-2)", "note": "Its own record has further notes.", "HSE06": 6.88, "DD-r²SCAN": 8.01, "HISS": 7.54, "r²SCAN": 6.18}], "agreement": {"margin": 0.03, "all methods": {"on_each_member's_sign": {"agree": 3, "disagree": 0}, "on_each_pair's_order": {"disagree": 0}}, "DD-r²SCAN against HSE06": {"on_each_member's_sign": {"agree": 3, "disagree": 0}, "on_each_pair's_order": {"agree": 3, "disagree": 0}, "mean_difference": 1.12, "mean_absolute_difference_as_percent_of_the_mean_size": 18.8, "mean_absolute_difference_in_changes_between_members_as_percent_of_their_mean_size": 0.7}, "HISS against HSE06": {"on_each_member's_sign": {"agree": 3, "disagree": 0}, "on_each_pair's_order": {"disagree": 0}, "mean_difference": 0.68, "mean_absolute_difference_as_percent_of_the_mean_size": 11.4, "mean_absolute_difference_in_changes_between_members_as_percent_of_their_mean_size": 5.2}, "r²SCAN against HSE06": {"on_each_member's_sign": {"agree": 3, "disagree": 0}, "on_each_pair's_order": {"agree": 3, "disagree": 0}, "mean_difference": -0.773, "mean_absolute_difference_as_percent_of_the_mean_size": 13.0, "mean_absolute_difference_in_changes_between_members_as_percent_of_their_mean_size": 5.6}}}, {"quantity": "the mean of the two charges' relaxation energies, in eV", "methods_and_checks": ["DFT, in supercells of 120 to 224 sites, with the screened hybrid HSE06, r²SCAN with 1/ε∞ of exact exchange (DD-r²SCAN), the middle-range hybrid HISS and plain r²SCAN. Each has its own band edges and its own curves, along the line between the two charges' minima. A small v is a vacancy. These missed their lab check: 20 in HSE06, mostly in GaN, were too large by 0.17 eV on average (53% of their mean), as an offset and not a factor, though changes within a host were good to 28%."], "members": [{"member": "(+1/0)", "note": "+1 is never the stable charge.", "HSE06": 1.74, "DD-r²SCAN": 1.85, "HISS": 1.86, "r²SCAN": 1.65}, {"member": "(0/-1)", "note": "HSE06's and r²SCAN's rest on an extended curve.", "HSE06": 1.84, "DD-r²SCAN": 1.91, "HISS": 1.89, "r²SCAN": 1.75}, {"member": "(-1/-2)", "note": "Its own record has further notes.", "HSE06": 1.9, "DD-r²SCAN": 2.08, "HISS": 2.07, "r²SCAN": 1.85}], "agreement": {"margin": 0.03, "all methods": {"on_each_member's_sign": {"agree": 3, "disagree": 0}, "on_each_pair's_order": {"disagree": 0}}, "DD-r²SCAN against HSE06": {"on_each_member's_sign": {"agree": 3, "disagree": 0}, "on_each_pair's_order": {"agree": 3, "disagree": 0}, "mean_difference": 0.12, "mean_absolute_difference_as_percent_of_the_mean_size": 6.6, "mean_absolute_difference_in_changes_between_members_as_percent_of_their_mean_size": 68.8}, "HISS against HSE06": {"on_each_member's_sign": {"agree": 3, "disagree": 0}, "on_each_pair's_order": {"disagree": 0}, "mean_difference": 0.113, "mean_absolute_difference_as_percent_of_the_mean_size": 6.2, "mean_absolute_difference_in_changes_between_members_as_percent_of_their_mean_size": 75.0}, "r²SCAN against HSE06": {"on_each_member's_sign": {"agree": 3, "disagree": 0}, "on_each_pair's_order": {"agree": 3, "disagree": 0}, "mean_difference": -0.0767, "mean_absolute_difference_as_percent_of_the_mean_size": 4.2, "mean_absolute_difference_in_changes_between_members_as_percent_of_their_mean_size": 25.0}}}, {"quantity": "the classical barrier to capturing an electron, in eV, where the level is in the gap and the curves give one under 2.5", "methods_and_checks": ["DFT, in supercells of 120 to 224 sites, with the screened hybrid HSE06, r²SCAN with 1/ε∞ of exact exchange (DD-r²SCAN), the middle-range hybrid HISS and plain r²SCAN. Each has its own band edges and its own curves, along the line between the two charges' minima. A small v is a vacancy. These missed their lab check: half of 16 in HSE06 were 0.12 to 2.3 eV where the measured activation energy is under 0.09, so a high one doesn't show that the real capture is slow."], "members": [{"member": "(+1/0)", "note": "+1 is never the stable charge. DD-r²SCAN's and HISS's rest on an extended curve."}, {"member": "(0/-1)", "note": "HSE06's, DD-r²SCAN's, HISS's and r²SCAN's rest on an extended curve.", "HSE06": 0.05, "DD-r²SCAN": 0.0, "HISS": 0.02, "r²SCAN": 0.06}, {"member": "(-1/-2)", "note": "Its own record has further notes.", "HSE06": 0.01, "HISS": 0.05, "r²SCAN": 0.05}]}]}